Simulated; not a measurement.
{"formula": "ScPSe2S2", "space_group": "P-1", "property": "Bader charges", "method": {"name": "r²SCAN+rVV10, with Bader's analysis of the density", "program": "our DFT code", "known_error": "In our tests on over 100 crystals, our DFT code's and VASP's mean charges of an element differed by 0.01 e in the median, and by about 0.3 e at most, in perchlorates, where our DFT code's match a calculation with all the electrons."}, "notes": ["Sites are numbered by element in the order of the structure's list, and are given only where an element's atoms differ by 0.05 e or more.", "A Bader charge is not an oxidation state: in a salt it's usually smaller, and in an alloy it also counts how the atoms share the space.", "Our own script averages the atoms' charges, and gives any maximum of the density on a bond between two like atoms of a non-metal or metalloid to those atoms.", "The remaining notes are on the crystal's structure and ground state.", "The gap in r²SCAN+rVV10 is typically 20 to 30% too narrow, by our tests."], "values": {"mean_charges_e": {"Sc": 1.83, "P": 0.98, "Se": -0.53, "S": -0.88}, "charges_of_unlike_sites_e": {"Se1": -0.59, "Se2": -0.47}, "mean_basin_volumes_Å3": {"Sc": 10.8, "P": 12.3, "Se": 30.6, "S": 27.7}}, "structure": {"cell": {"a": 6.315, "b": 6.534, "c": 6.83, "alpha": 87.11, "beta": 87.93, "gamma": 82.98}, "sites": [["Sc", "2i", 0.199, 0.203, 0.0612], ["P", "2i", 0.3037, 0.7568, 0.8074], ["Se", "2i", 0.3979, 0.7787, 0.1143], ["Se", "2i", 0.412, 0.2663, 0.3808], ["S", "2i", 0.0861, 0.0143, 0.7511], ["S", "2i", 0.1104, 0.5284, 0.7819]], "relaxed_in": "r²SCAN+rVV10", "starting_structure": "a calculated one from the Open Quantum Materials Database"}, "ground_state": {"method": "r²SCAN+rVV10", "program": "our DFT code", "energy_above_hull_meV_per_atom": 6, "magnetic_order": "none"}, "run_times": {"this_property": ["Our DFT code, r²SCAN+rVV10 single point with Bader charges (12 atoms, 144 k-points): 17 s on 16 vCPUs (AMD EPYC)."]}}